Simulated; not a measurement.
{"formula": "La3Ag11", "space_group": "Immm", "property": "orbital make-up of the electronic states", "method": {"name": "r²SCAN, with Löwdin's projections of the states", "program": "our DFT code", "known_error": "In our tests on 61 crystals, our DFT code and VASP agreed within 0.05 eV on a centre and 1 point on a share nine times in ten, but another choice of orbitals often changes a share by 10 to 60% of itself, and typically moves a centre by 0.1 eV, or by 0.3 for an early metal's d and 0.7 for a metal's p."}, "notes": ["Our DFT code projects the states on free atoms' orbitals, made orthogonal by Löwdin's method, and our own script averages over energy, so counts and shares are approximate.", "A shell's centre is the mean energy of the middle 80% of its filled states, over all its element's atoms, and its marks are the means around their 10% and 90% points. Its count includes its share of the bonds, so a formally empty shell has one too.", "Energies are from the Fermi level, and states are counted down to −12 eV, or −17 for La 5d. A shell may have gaps between its marks, so its centre is a mean and needn't be a level. Weight in a distant band can pull a mark far out, and the centre too.", "Densities of states are of both spins, and are converged to about 5%, except beside narrow peaks and in dips. Those at the Fermi level are averaged over about 0.1 eV, so beside a steep edge they take in its tail.", "The d shell of La is wide enough to take in part of the neighbours' states, so its weight in the filled states and at the Fermi level can be too high.", "The f shell of La is empty in the free atom, so its count is mixed in from other states, and its weight in the filled states and at the Fermi level depends much on the projection."], "caution": "Some of these results are doubtful; see the notes after them.", "values": {"filled_shells": {"La 5d": {"electrons_per_atom": 2.3, "centre_eV": -2.25, "lower_mark_eV": -5.7, "upper_mark_eV": -0.2}, "La 4f": {"electrons_per_atom": 0.1, "centre_eV": -2.1, "lower_mark_eV": -5.6, "upper_mark_eV": -0.1}, "Ag 4d": {"electrons_per_atom": 9.8, "centre_eV": -5.0, "lower_mark_eV": -6.1, "upper_mark_eV": -3.8}}, "states_at_the_fermi_level_per_eV_per_atom": 0.53, "mean_states_per_eV_per_atom_in_ranges_from_the_fermi_level": {"−1.5 to 0 eV": 0.39, "−0.3 to 0 eV": 0.44, "0 to 0.3 eV": 0.6, "0 to 1.5 eV": 1.17}, "shares_at_the_fermi_level_percent": {"La 5d": 48, "Ag 4d": 6, "La 4f": 6, "the rest": 40}, "states_at_the_fermi_level_per_eV_per_atom_of_its_element": {"La 5d": 1.19, "La 4f": 0.14, "Ag 4d": 0.041}}, "structure": {"cell": {"a": 4.67, "b": 9.675, "c": 13.713}, "sites": [["La", "2a", 0, 0, 0], ["La", "4i", 0, 0, 0.3029], ["Ag", "2d", 0.5, 0, 0.5], ["Ag", "4h", 0, 0.198, 0.5], ["Ag", "8l", 0, 0.2803, 0.1258], ["Ag", "8l", 0, 0.3581, 0.3281]], "relaxed_in": "r²SCAN", "starting_structure": "a calculated one from the Alexandria database"}, "ground_state": {"method": "r²SCAN", "program": "our DFT code", "energy_above_hull_meV_per_atom": 37, "magnetic_order": "none"}, "notes_on_the_results": {"notes": ["Within 1.5 eV of the Fermi level the density of states, per eV and atom and averaged over about 0.1 eV, is highest (3.37) at +1.45 eV. Within 1.5 eV of the Fermi level it is lowest (0.34) at −0.40 eV.", "The rest of the states lies in shells that aren't named, such as most elements' outer s, or in no orbital, as between the atoms. At the Fermi level it is so large that the named shells are a poor description. Most metals' empty p shells aren't projected on, so their neighbours' counts and shares take in part of that weight."]}, "run_times": {"this_property": ["Our DFT code, r²SCAN single point with density of states (14 atoms, 9×9×9 k-mesh, 16×16×16 k-mesh for the density of states): 2.4 min on 16 vCPUs (AMD EPYC)."]}}